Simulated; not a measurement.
{"formula": "Ti2GaN", "space_group": "P6_3/mmc", "property": "phonon-limited electrical resistivity", "method": {"name": "Harmonic phonons and their coupling to the electrons by linear response in r²SCAN, without spin–orbit coupling, and then the Boltzmann equation, whose result our own script scales to the converged plasma energy", "program": "dft", "known_error": "In our tests it gave 0.35 to 1.6 times the measured resistivities of 37 compounds, and typically 0.85 times."}, "notes": ["The mesh of phonons stands for a supercell 12 Å wide. The electrons' smearing of 0.4 eV, with which the phonons were calculated, can hide a weak charge-density wave.", "The resistivity that is given without an axis is the inverse of the conductivity's mean over directions, the mean free path is a mean too, and the plasma energy a root mean square.", "In our tests on 20 superconductors, λ in r²SCAN was typically 1.5 times the value inferred from experiment."], "structure": {"cell": {"a": 2.998, "c": 13.253}, "sites": [["Ti", "4f", "1/3", "2/3", 0.5869], ["Ga", "2c", "1/3", "2/3", 0.25], ["N", "2a", 0, 0, 0]], "relaxed_in": "r²SCAN", "starting_structure": "a calculated one from the Materials Project"}, "values": {"resistivity_300K_microohm_cm": 22, "resistivity_by_axis_300K_microohm_cm": {"a": 21, "c": 24}, "resistivity_rise_300K_percent_per_K": 0.42, "resistivity_77K_microohm_cm": 2.1, "resistivity_of_8nm_wire_along_best_of_three_axes_300K_microohm_cm": 34, "current_weighted_mean_free_path_300K_nm": 7.7, "drude_lifetime_300K_fs": 16, "electronic_thermal_conductivity_by_wiedemann_franz_300K_W_per_m_K": 33, "plasma_energy_eV": 3.8, "plasma_energy_by_axis_eV": {"a": 3.9, "c": 3.6}, "root_mean_square_fermi_speed_1e6_m_per_s": 0.41, "states_of_both_spins_at_fermi_level_per_eV_per_atom": 0.41, "electron_phonon_coupling_lambda": 0.3, "transport_electron_phonon_coupling": 0.32, "phonon_energy_below_which_half_of_the_transport_coupling_lies_meV": 31, "phonon_energy_below_which_half_of_the_resistivity_at_77K_lies_meV": 16}, "ground_state": {"method": "r²SCAN", "program": "dft", "energy_above_hull_meV_per_atom": 0, "magnetic_order": "none"}, "notes_on_the_results": {"notes": ["In μΩ cm, the resistivity is 1207 times the transport coupling, λ_tr, over the square of the plasma energy in eV, times 0.86 for how fully 300 K excites the phonons, and times 0.94 for the rest: the current favours the states that scatter least, and the bands change within kT of the Fermi level. The rise with temperature and the value at 77 K are by Ziman's formula, which at 77 K lay 10 to 80% above the full Boltzmann equation in our tests.", "The wire is a square one along c, the best of three directions at right angles, whose walls scatter every electron diffusely. Wires in other directions may differ: in our two tests on cubic metals, they gave up to 7% more in NiAl, and about twice as much in ReO₃.", "The mean free path isn't scaled to the converged plasma energy, and its convergence with the mesh for the Fermi surface wasn't checked. With an eighth of the points on the mesh for the Fermi surface, the resistivity comes out 4% lower, and changes by up to 5% along single directions, and the wire's differs by under 1%. The full mesh's density of states is within 3% of the converged one. The phonons' own mesh wasn't refined. The phonons were calculated directly at only some of the wavevectors that would double the primitive cell, so an instability there could be missed. They are only interpolated at q = (0, 0, 0.5) and q = (0.5, 0, 0.5) in the reciprocal axes of the cell that is given."]}, "run_times": {"this_property": ["r²SCAN single point, 2 runs (8 atoms): 3 s (128 k-points) and 7 s (1,156 k-points) on 4 vCPUs (AMD EPYC).", "r²SCAN relaxation (8 atoms, 441 k-points, 4 steps): 7 s on 4 vCPUs (AMD EPYC).", "r²SCAN DFPT electron–phonon coupling with its ground state, Boltzmann resistivity and Eliashberg equations (8 atoms, 432 k-points, 16-point q-mesh, 8,192-point fine k- and q-mesh): 31 min on 60 vCPUs (Intel Xeon).", "Together these used 31 vCPU-hours."]}}